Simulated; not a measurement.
{"series": "Ions by the loss of X from SiOClX, in the gas", "what_changes": "the ligand X", "about": "These values are gathered from the members' own records, and the series may have further members that aren't given here. A pair of members is compared in the methods that have both. The methods disagree on it if two put it in opposite orders, each by more than any stated margin, and it's otherwise too close to tell if one is within that margin. Signs are counted likewise. A percentage is null where the mean size is within the margin. Agreement between methods doesn't show that they're right.", "quantities": [{"quantity": "the threshold at 0 K of dissociative attachment, with the electron on what is lost, in eV", "methods_and_checks": ["A threshold is the least energy that an electron has to bring for the parts at rest, with no barrier or resonance calculated, and a negative one means that the step gives out energy. Single points in PySCF, in a triple-zeta basis with diffuse functions (quadruple zeta for CCSD(T)), on ωB97X-D3(BJ) structures, with a shared spin–orbit shift and, unless the value is vertical, zero-point energy. A member may never have been made. Each ion has the lowest form that any start reached. Other isomers weren't searched for, and may lie lower. Thresholds of attachment aren't checked against measurements."], "members": [{"member": "e⁻ + Si(O)MeCl → SiOCl + CH3⁻ (X = Me)", "ωB97M-V": 3.65, "PBE0-D3(BJ)": 3.65, "r²SCAN-D4": 3.5, "B2GP-PLYP-D3(BJ)": 3.64, "CCSD(T)": 3.6}, {"member": "e⁻ + SiOClBr → SiOCl + Br⁻ (X = Br)", "ωB97M-V": 0.32, "PBE0-D3(BJ)": 0.31, "r²SCAN-D4": 0.24, "B2GP-PLYP-D3(BJ)": 0.33, "CCSD(T)": 0.32}, {"member": "e⁻ + SiOCl(OH) → SiOCl + OH⁻ (X = OH, hydroxo)", "ωB97M-V": 3.54, "PBE0-D3(BJ)": 3.47, "r²SCAN-D4": 3.41, "B2GP-PLYP-D3(BJ)": 3.46, "CCSD(T)": 3.5}], "agreement": {"margin": 0.05, "all methods": {"on_each_member's_sign": {"agree": 3, "disagree": 0}, "on_each_pair's_order": {"agree": 3, "disagree": 0}}, "PBE0-D3(BJ) against ωB97M-V": {"on_each_member's_sign": {"agree": 3, "disagree": 0}, "on_each_pair's_order": {"agree": 3, "disagree": 0}, "mean_difference": -0.0267, "mean_absolute_difference_as_percent_of_the_mean_size": 1.1, "mean_absolute_difference_in_changes_between_members_as_percent_of_their_mean_size": 2.1}, "r²SCAN-D4 against ωB97M-V": {"on_each_member's_sign": {"agree": 3, "disagree": 0}, "on_each_pair's_order": {"agree": 3, "disagree": 0}, "mean_difference": -0.12, "mean_absolute_difference_as_percent_of_the_mean_size": 4.8, "mean_absolute_difference_in_changes_between_members_as_percent_of_their_mean_size": 2.1}, "B2GP-PLYP-D3(BJ) against ωB97M-V": {"on_each_member's_sign": {"agree": 3, "disagree": 0}, "on_each_pair's_order": {"agree": 3, "disagree": 0}, "mean_difference": -0.0267, "mean_absolute_difference_as_percent_of_the_mean_size": 1.3, "mean_absolute_difference_in_changes_between_members_as_percent_of_their_mean_size": 2.7}, "CCSD(T) against ωB97M-V": {"on_each_member's_sign": {"agree": 3, "disagree": 0}, "on_each_pair's_order": {"agree": 3, "disagree": 0}, "mean_difference": -0.03, "mean_absolute_difference_as_percent_of_the_mean_size": 1.2, "mean_absolute_difference_in_changes_between_members_as_percent_of_their_mean_size": 1.5}}}, {"quantity": "the threshold at 0 K of dissociative ionisation, in eV", "methods_and_checks": ["A threshold is the least energy that an electron has to bring for the parts at rest, with no barrier or resonance calculated, and a negative one means that the step gives out energy. Single points in PySCF, in a triple-zeta basis with diffuse functions (quadruple zeta for CCSD(T)), on ωB97X-D3(BJ) structures, with a shared spin–orbit shift and, unless the value is vertical, zero-point energy. A member may never have been made. Each ion has the lowest form that any start reached. Other isomers weren't searched for, and may lie lower. The check that follows covers only the members that are marked as within it. On 16 measured thresholds of dissociative ionisation (of halomethanes, three hydrides and three carbonyls), ωB97M-V is off by a mean of 0.25 eV (2.1%), which passes the limit of 3% that was set beforehand, as do its trends."], "members": [{"member": "e⁻ + Si(O)MeCl → SiOCl⁺ + CH3 + 2 e⁻ (X = Me)", "ωB97M-V": 12.97, "PBE0-D3(BJ)": 13.0, "r²SCAN-D4": 12.8, "B2GP-PLYP-D3(BJ)": 12.84, "CCSD(T)": 12.91}, {"member": "e⁻ + SiOClBr → SiOCl⁺ + Br + 2 e⁻ (X = Br)", "ωB97M-V": 12.82, "PBE0-D3(BJ)": 13.0, "r²SCAN-D4": 12.99, "B2GP-PLYP-D3(BJ)": 12.81, "CCSD(T)": 12.83}, {"member": "e⁻ + SiOCl(OH) → SiOCl⁺ + OH + 2 e⁻ (X = OH, hydroxo)", "ωB97M-V": 14.52, "PBE0-D3(BJ)": 14.48, "r²SCAN-D4": 14.45, "B2GP-PLYP-D3(BJ)": 14.45, "CCSD(T)": 14.53}], "agreement": {"margin": 0.05, "all methods": {"on_each_member's_sign": {"agree": 3, "disagree": 0}, "on_each_pair's_order": {"agree": 2, "disagree": 1}}, "PBE0-D3(BJ) against ωB97M-V": {"on_each_member's_sign": {"agree": 3, "disagree": 0}, "on_each_pair's_order": {"agree": 2, "disagree": 0, "too_close_to_tell": 1}, "mean_difference": 0.0567, "mean_absolute_difference_as_percent_of_the_mean_size": 0.6, "mean_absolute_difference_in_changes_between_members_as_percent_of_their_mean_size": 12.9}, "r²SCAN-D4 against ωB97M-V": {"on_each_member's_sign": {"agree": 3, "disagree": 0}, "on_each_pair's_order": {"agree": 2, "disagree": 1}, "mean_difference": -0.0233, "mean_absolute_difference_as_percent_of_the_mean_size": 1.0, "mean_absolute_difference_in_changes_between_members_as_percent_of_their_mean_size": 20.0}, "B2GP-PLYP-D3(BJ) against ωB97M-V": {"on_each_member's_sign": {"agree": 3, "disagree": 0}, "on_each_pair's_order": {"agree": 2, "disagree": 0, "too_close_to_tell": 1}, "mean_difference": -0.07, "mean_absolute_difference_as_percent_of_the_mean_size": 0.5, "mean_absolute_difference_in_changes_between_members_as_percent_of_their_mean_size": 7.1}, "CCSD(T) against ωB97M-V": {"on_each_member's_sign": {"agree": 3, "disagree": 0}, "on_each_pair's_order": {"agree": 3, "disagree": 0}, "mean_difference": -0.0133, "mean_absolute_difference_as_percent_of_the_mean_size": 0.2, "mean_absolute_difference_in_changes_between_members_as_percent_of_their_mean_size": 4.1}}}, {"quantity": "the threshold at 0 K of dissociative attachment, with the electron on what remains, in eV", "methods_and_checks": ["A threshold is the least energy that an electron has to bring for the parts at rest, with no barrier or resonance calculated, and a negative one means that the step gives out energy. Single points in PySCF, in a triple-zeta basis with diffuse functions (quadruple zeta for CCSD(T)), on ωB97X-D3(BJ) structures, with a shared spin–orbit shift and, unless the value is vertical, zero-point energy. A member may never have been made. Each ion has the lowest form that any start reached. Other isomers weren't searched for, and may lie lower. Thresholds of attachment aren't checked against measurements."], "members": [{"member": "e⁻ + Si(O)MeCl → SiOCl⁻ + CH3 (X = Me)", "ωB97M-V": 0.48, "PBE0-D3(BJ)": 0.56, "r²SCAN-D4": 0.46, "B2GP-PLYP-D3(BJ)": 0.5, "CCSD(T)": 0.48}, {"member": "e⁻ + SiOClBr → SiOCl⁻ + Br (X = Br)", "ωB97M-V": 0.33, "PBE0-D3(BJ)": 0.56, "r²SCAN-D4": 0.66, "B2GP-PLYP-D3(BJ)": 0.48, "CCSD(T)": 0.41}, {"member": "e⁻ + SiOCl(OH) → SiOCl⁻ + OH (X = OH, hydroxo)", "ωB97M-V": 2.02, "PBE0-D3(BJ)": 2.03, "r²SCAN-D4": 2.12, "B2GP-PLYP-D3(BJ)": 2.11, "CCSD(T)": 2.11}], "agreement": {"margin": 0.05, "all methods": {"on_each_member's_sign": {"agree": 3, "disagree": 0}, "on_each_pair's_order": {"agree": 2, "disagree": 1}}, "PBE0-D3(BJ) against ωB97M-V": {"on_each_member's_sign": {"agree": 3, "disagree": 0}, "on_each_pair's_order": {"agree": 2, "disagree": 0, "too_close_to_tell": 1}, "mean_difference": 0.107, "mean_absolute_difference_as_percent_of_the_mean_size": 11.3, "mean_absolute_difference_in_changes_between_members_as_percent_of_their_mean_size": 13.0}, "r²SCAN-D4 against ωB97M-V": {"on_each_member's_sign": {"agree": 3, "disagree": 0}, "on_each_pair's_order": {"agree": 2, "disagree": 1}, "mean_difference": 0.137, "mean_absolute_difference_as_percent_of_the_mean_size": 15.9, "mean_absolute_difference_in_changes_between_members_as_percent_of_their_mean_size": 20.7}, "B2GP-PLYP-D3(BJ) against ωB97M-V": {"on_each_member's_sign": {"agree": 3, "disagree": 0}, "on_each_pair's_order": {"agree": 2, "disagree": 0, "too_close_to_tell": 1}, "mean_difference": 0.0867, "mean_absolute_difference_as_percent_of_the_mean_size": 9.2, "mean_absolute_difference_in_changes_between_members_as_percent_of_their_mean_size": 7.7}, "CCSD(T) against ωB97M-V": {"on_each_member's_sign": {"agree": 3, "disagree": 0}, "on_each_pair's_order": {"agree": 3, "disagree": 0}, "mean_difference": 0.0567, "mean_absolute_difference_as_percent_of_the_mean_size": 6.0, "mean_absolute_difference_in_changes_between_members_as_percent_of_their_mean_size": 5.3}}}]}